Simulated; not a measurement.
{"formula": "LaMg2Ag4", "space_group": "I4/mmm", "property": "optical response and colour of a metal", "method": {"name": "r²SCAN", "program": "dft", "known_error": "In our tests on 21 metals, its reflectance near 633 nm missed the measured one by 4 percentage points in the median, but by 19 to 28 in copper, TiN and AuAl₂, and in an earlier test by 38 in VN."}, "notes": ["The spectrum is that of independent particles, without local fields or spin–orbit coupling. The free electrons' damping isn't calculated, but taken as 0.1 eV. The transitions between bands are smeared by 0.1 eV, and their lifetimes, which would smooth peaks and dips, are left out.", "A reflectance is a flat surface's at normal incidence, and the colour is that of its mirror reflection in daylight. They and ε are means over polarisations. The film is free-standing and has that mean ε, and the sunlight is AM1.5G. The sphere is far smaller than the wavelength, and a value for a range is a mean over photon energy.", "r²SCAN puts the filled d bands of Ag too high, so any transitions from them begin too low, in a true metal by some tenths of an eV. r²SCAN misplaces the f levels of La, so the transitions from or to them are unreliable.", "The lowest plasmon is taken as the first energy at which ε₁ rises through zero with an ε₂ under 2, or under 5 if that zero is sharp. The strongest peak of energy loss can lie far higher. Over 8 eV ε₁ often grazes zero, so the plasmon can be many eV wide, and another zero could have counted. Its energy hasn't been tested against measurement."], "structure": {"cell": {"a": 7.179, "c": 5.658}, "sites": [["La", "2a", 0, 0, 0], ["Mg", "4d", 0, 0.5, 0.25], ["Ag", "8h", 0.3063, 0.3063, 0]], "relaxed_in": "r²SCAN", "starting_structure": "a calculated one from the Open Quantum Materials Database"}, "values": {"unscreened_plasma_energy_of_free_electrons_eV": 4.88, "least_unscreened_plasma_energy_over_polarisations_eV": 4.72, "polarisation_of_plasmon_and_onset": "none, as they are those of the mean ε", "lowest_plasmon_eV": 9.61, "interband_onset_eV": null, "reflectance_percent": {"450 nm": 57, "550 nm": 67, "633 nm": 67, "650 nm": 67}, "permittivity_at_633_nm": {"ε1": -12, "ε2": 18}, "interband_ε2": {"0.5 eV": 61, "0.75 eV": 38, "1 eV": 35, "1.25 eV": 28, "1.5 eV": 24, "2 eV": 16, "3 eV": 7.0, "5 eV": 5.1}, "plasmonic_quality_−ε1/ε2_at_633_nm": 0.67, "colour_CIELAB": {"L*": 85, "a*": -3, "b*": 8, "C*": 9}, "sunlight_absorbed_by_an_opaque_piece_percent": 33, "daylight_through_a_10_nm_film_percent": 29, "width_of_hyperbolic_range_eV": 0.0, "absorption_of_a_small_sphere_in_water_um2_per_um3": {"400 to 700 nm": 25, "700 to 1350 nm": 4.7}, "mean_interband_ε2_from_800_to_2500_nm": 35}, "ground_state": {"method": "r²SCAN", "program": "dft", "energy_above_hull_meV_per_atom": 0, "magnetic_order": "none"}, "notes_on_the_results": {"notes": ["The free electrons' plasma energy is 4.88 eV (4.7 across c and 5.2 along c). With the transitions between bands, the lowest plasmon lies at 9.61 eV, where the mean ε₁ rises through zero and ε₂, with the free electrons' part, is 1.0.", "Up to 8 eV, the mean ε₂ of the transitions between bands has a local peak of 5.7 at 4.7 eV. It is already over 1 at 0.3 eV, the lowest energy that is looked at, so no onset is given. A clear window, in which it stays under 1 just above the plasmon, is looked for only where the plasmon lies under 5 eV.", "At 633 nm, depending on the polarisation, it reflects 66% across c and 70% along c, a contrast of 3 points by the unrounded values.", "Between 0.5 and 5 eV, a small sphere of it in water absorbs with its most prominent peak at 4.12 eV, where its cross-section for each volume is 90 μm² per μm³ and ε is −2.1 + 4.2i for the polarisation that absorbs most. The sphere's plasmon needs ε₁ near −3.5 and a small ε₂.", "From 4.62 eV to 4.68 eV, ε₁ is negative for one polarisation and positive for another. But to count as hyperbolic it has to be larger in size than ε₂ in both, and no such range is 0.05 eV wide. Within that stretch it comes nearest at 4.64 eV, where ε is −2.1 + 6.0i across c and 0.07 + 5.1i along c."]}, "run_times": {"this_property": ["r²SCAN single point with independent-particle optics (7 atoms, 8×8×8 k-mesh, 54 empty bands, k·p interpolation between the k-points): 31 min on 4 vCPUs (AMD EPYC)."]}}